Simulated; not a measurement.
{"formula": "TiOBr", "space_group": "Pmmn", "property": "each d shell's own U and V, and the gap and moments with them", "method": {"name": "linear response for U and V, starting from the crystal as relaxed in r²SCAN+U+rVV10 (U = 1.4 eV on Ti)", "program": "dft", "settings": {"element": "Ti"}, "run_in": "PBEsol+U+V", "as_run": ["The DFT code calculated U and V by linear response in PBEsol, in the ground state's magnetic order and with no atom moved, and repeated that until they were self-consistent."], "by_quantity": ["band gap, spin moment of Ti: PBEsol with its own U and V"], "in_general": "U, the repulsion within a d shell, and V, that with the ligands' p shells, come from their occupations' response to shifted levels, self-consistently in PBEsol, on the ground state's structure and magnetic order. A U belongs to its functional and orbitals, here the 2+ ions'. Gaps missed measured ones by 0.7 eV on average. A 3d oxide's valence top can be falsely O p, as in LiCoO₂. The DFT code calculates the states, their responses and each U and V. Our own scripts take means, gaps and orbitals' shares from its outputs, and the middle of any V that it gives only as a range.", "caveats": ["U and V are calculated, but the orbitals on which they act were chosen here partly for giving gaps nearer to some measured ones, perhaps including this crystal's."]}, "notes": ["The DFT code calculated U and V by linear response in PBEsol, in the ground state's magnetic order and with no atom moved, and repeated that until they were self-consistent."], "values": {"mean_U_by_linear_response_in_eV": 4.95, "mean_V_to_the_ligands_by_linear_response_in_eV": 0.63, "band_gap_by_PBEsol+U+V_in_eV": 3.06, "largest_moment_of_an_atom_by_PBEsol+U+V_in_μB": 0.69, "d_share_of_the_valence-band_top_by_PBEsol+U+V_in_%": 39}, "structure": {"origin_choice": 2, "cell": {"a": 3.522, "b": 3.777, "c": 8.505}, "sites": [["Ti", "2a", 0.25, 0.25, 0.1106], ["O", "2b", 0.25, 0.75, 0.0495], ["Br", "2b", 0.25, 0.75, 0.6706]], "relaxed_in": "r²SCAN+U+rVV10 (U = 1.4 eV on Ti)", "starting_structure": "a measured one from the Crystallography Open Database"}, "notes_on_the_results": {"notes": ["U: Ti 4.95 eV. V: Ti–Br 0.23 eV at 2.56 Å; Ti–O 1.02 eV at 1.96 Å and 0.65 eV at 2.23 Å.", "Raising the d levels of one Ti atom drives electrons out of its shell at 0.237 per eV with the potential held, and at 0.111 once the other electrons have responded. U is roughly the difference of those two rates' reciprocals.", "Occupations of the natural d orbitals, out of 1: Ti, 2.16 electrons, majority 0.99, 0.23, 0.18, 0.11, 0.09 and minority 0.20, 0.16, 0.09, 0.08, 0.04.", "Band gap: U and V give 3.06 eV, the same U alone gives 3.02 eV, and plain PBEsol gives none.", "Moments within atomic spheres, with U and V, with the same U alone and with neither, in turn: Ti 0.69, 0.69 and 0.57 μB.", "Within 0.3 eV of the k-mesh's band edges, the valence band is 48% Br p, 39% Ti d and 13% O p, and the conduction band 95% Ti d. Here d is counted on the 2+ ions' orbitals."]}, "run_times": {"this_calculation": ["PBEsol+U+V self-consistent Hubbard parameters by DFPT with ground states and bands (12 atoms, 8 k-points, 8-point q-mesh, spin-polarised): 4.9 min on 16 vCPUs (AMD EPYC)."]}}